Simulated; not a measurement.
{"material": "amorphous Al₀.₉Hf₀.₁O₁.₅₅ on monolayer MoTe₂", "family": "amorphous insulators on monolayer channels", "design": {"channel": "MoTe2", "host": "Al", "guest": "Hf", "share": 0.1, "nitrogen": 0}, "what": "one periodic stack of amorphous Al₀.₉Hf₀.₁O₁.₅₅ and monolayer MoTe₂, with two interfaces", "formula": "Al58Hf6Mo12H8O103Te24", "method": "A stack is periodic, with one perfect trigonal prismatic sheet of 12 formula units between the two faces of a film of the insulator. The film was melted and quenched alone by the learned potential PET-MAD, with every mass set to 25 u, and four hydrogens on each face, which extra anions balance (two H₂O in an oxide). Restraints kept it within 21 Å, the anions apart, and each hydrogen on an anion near its face. That potential, with D3's dispersion, laid the sheet on the film and set the stack's height. Then r²SCAN+rVV10 relaxed its atoms for up to about eight steps at Γ, and r²SCAN at one other k-point lined up the sheet and the film's middle by the potentials at their atoms. The insulator's edges are medians over 6 cells of the glass alone, which PET-MAD quenched and r²SCAN relaxed. They are from PBE0 with 1/ε∞ of exact exchange, in one snapshot of PET-MAD's zero-point and 300 K vibrations. The sheet is cut from the 2H crystal, as r²SCAN+rVV10 relaxes that. Its edges are the free sheet's in HSE06, each moved as spin–orbit coupling moves r²SCAN's. The code is our DFT code, but for the crystal, the spin–orbit shifts and the glass's ε∞, which are VASP's.", "check_against_measurements": {"summary": "This method failed its check, against 20 barriers for holes by photoemission on MoS₂ and WS₂ of one or more layers. A change of insulator was 1.31 eV off (root mean square), where 0.5 was allowed and predicting no change gives 1.28. The values were 1.0 eV off, and the worst, one each of TiO₂ and ZnO, 2.5 eV. Three changes of channel on silica were 0.95 eV off, against 0.57. Six conduction edges by internal photoemission were from 0.4 eV too low to 1.4 eV too high. These figures are from before hydrogen was tethered to the anions in the melt. The channel's gap, which the barrier for electrons subtracts, is unchecked, as are the density, the permittivity and the bonds.", "properties": {}}, "caveats": ["The barriers rest on the dipoles of the film's faces, which the potential and the assumed amount of hydrogen set, and the standard errors leave that out. The potential feels no long-range field, and nothing keeps a film unpolarised. So a stack's barriers are for the film's middle, between faces whose own can differ by 2 eV. An insulator that is grown on a sheet may meet it quite differently, and its screening of the sheet's gap isn't included.", "A stack has a gap if r²SCAN gives it over 0.3 eV at its one k-point. The others are averaged in, and the mean is unsound if they are the majority.", "By our own rule, a cell is partly crystallised if its cations' strongest Bragg peak is over half a perfect crystal's. Glassy ones have 0.15 to 0.4 of it, and some lie between.", "The hybrid's gaps of these glasses can miss those of real films by about 2 eV either way. Silica's is 9.9 eV against a measured 8.9 (Afanas'ev and Stesmans, 2000).", "The quick quench leaves defects in some films, such as molecules of water, or silicon with under four anions."], "this_stack": {"electron_barrier_ev": 1.064, "hole_barrier_ev": 4.67, "r2scan_gap_at_one_k_point_ev": 1.482}, "mean_of_all_stacks": {"electron_barrier_ev": 1.473, "hole_barrier_ev": 4.26, "percent_with_a_gap": 100.0}, "partly_crystallised": false, "strongest_bragg_peak_of_the_cations": 0.308, "closest_pair_across_without_hydrogen": {"atoms": "Te–O", "angstrom": 2.85}, "hydrogens_on_no_anion": 0, "oxygens_with_two_or_more_hydrogens": 0, "quench_ps": 14.4, "structure_from_learned_potential": {"lattice_angstrom": [[12.271, 0.0, 0.0], [-6.135, 10.627, 0.0], [0.0, 0.0, 24.977]], "sites_fractional": [["Mo", 0.1381, 0.6303, 0.0724], ["Te", 0.803, 0.2955, 0.9994], ["Te", 0.8046, 0.2953, 0.1444], ["Mo", 0.3039, 0.9609, 0.0729], ["Te", 0.9715, 0.6281, 0.0001], ["Te", 0.9716, 0.6294, 0.1445], ["Mo", 0.1384, 0.1286, 0.0719], ["Te", 0.8036, 0.7944, 0.0001], ["Te", 0.8049, 0.7971, 0.1439], ["Mo", 0.3049, 0.4615, 0.0731], ["Te", 0.9722, 0.1289, 0.9989], ["Te", 0.9715, 0.13, 0.1424], ["Mo", 0.4696, 0.7957, 0.0726], ["Te", 0.1381, 0.4621, 0.0026], ["Te", 0.1335, 0.4583, 0.1423], ["Mo", 0.4712, 0.2948, 0.0737], ["Te", 0.1381, 0.9609, 0.0001], ["Te", 0.1369, 0.9617, 0.1443], ["Mo", 0.6373, 0.6298, 0.073], ["Te", 0.3061, 0.2949, 0.0015], ["Te", 0.3034, 0.2943, 0.1449], ["Mo", 0.8048, 0.9625, 0.0715], ["Te", 0.4693, 0.6287, 0.0013], ["Te", 0.4702, 0.6299, 0.1452], ["Mo", 0.6379, 0.1293, 0.0724], ["Te", 0.3039, 0.7953, 0.9999], ["Te", 0.3041, 0.7949, 0.1452], ["Mo", 0.8053, 0.4623, 0.0727], ["Te", 0.4698, 0.1278, 0.0009], ["Te", 0.4716, 0.1276, 0.1451], ["Mo", 0.9709, 0.795, 0.0721], ["Te", 0.637, 0.4619, 0.0017], ["Te", 0.6388, 0.4635, 0.1448], ["Mo", 0.9676, 0.2929, 0.0709], ["Te", 0.6366, 0.9617, 0.0003], ["Te", 0.6389, 0.9629, 0.144], ["O", 0.2658, 0.9297, 0.8563], ["Al", 0.296, 0.5715, 0.5635], ["Al", 0.1538, 0.4612, 0.8796], ["O", 0.7601, 0.6838, 0.6972], ["O", 0.0919, 0.0573, 0.3324], ["O", 0.796, 0.5431, 0.7666], ["O", 0.1751, 0.7771, 0.7707], ["O", 0.2643, 0.3339, 0.3148], ["Al", 0.9573, 0.6689, 0.6089], ["Al", 0.4177, 0.7918, 0.4175], ["Al", 0.9679, 0.3462, 0.3195], ["Al", 0.97, 0.194, 0.5861], ["Al", 0.0747, 0.2484, 0.4509], ["O", 0.6579, 0.7402, 0.2987], ["O", 0.5335, 0.7883, 0.3751], ["O", 0.7137, 0.6967, 0.4053], ["Al", 0.2478, 0.4697, 0.2986], ["Al", 0.5254, 0.8037, 0.5219], ["Al", 0.6815, 0.1677, 0.3324], ["O", 0.3362, 0.8447, 0.3772], ["Al", 0.6428, 0.7857, 0.4213], ["O", 0.3006, 0.5102, 0.626], ["O", 0.5109, 0.1265, 0.8508], ["O", 0.141, 0.5591, 0.6974], ["O", 0.1307, 0.8534, 0.347], ["O", 0.8357, 0.6963, 0.5984], ["Al", 0.8471, 0.0865, 0.4021], ["Al", 0.1915, 0.7499, 0.5292], ["O", 0.2427, 0.2704, 0.8092], ["O", 0.9423, 0.3123, 0.5609], ["O", 0.3258, 0.4701, 0.7183], ["Al", 0.6209, 0.6791, 0.7207], ["O", 0.2761, 0.4158, 0.8997], ["O", 0.929, 0.1266, 0.4713], ["O", 0.081, 0.7769, 0.5688], ["Al", 0.3734, 0.5583, 0.4564], ["O", 0.0201, 0.2126, 0.3839], ["O", 0.6803, 0.8461, 0.5316], ["Al", 0.1795, 0.7907, 0.3993], ["O", 0.2902, 0.6297, 0.4285], ["O", 0.8717, 0.6576, 0.4901], ["O", 0.8279, 0.0155, 0.3366], ["O", 0.3124, 0.8975, 0.5549], ["Al", 0.2118, 0.9467, 0.5877], ["Al", 0.5819, 0.2734, 0.49], ["O", 0.4731, 0.8875, 0.4767], ["O", 0.8949, 0.0122, 0.7393], ["O", 0.4242, 0.32, 0.696], ["O", 0.4761, 0.1171, 0.6651], ["Al", 0.8862, 0.6744, 0.7255], ["Al", 0.7482, 0.1749, 0.5521], ["O", 0.5808, 0.5687, 0.7731], ["O", 0.0835, 0.6268, 0.3888], ["Al", 0.3893, 0.4309, 0.6562], ["O", 0.9062, 0.3948, 0.379], ["O", 0.2235, 0.91, 0.6587], ["O", 0.2619, 0.6129, 0.9033], ["O", 0.5931, 0.2959, 0.7702], ["O", 0.3244, 0.4852, 0.5166], ["O", 0.708, 0.5703, 0.8657], ["O", 0.4439, 0.3322, 0.4939], ["Al", 0.8515, 0.6956, 0.4259], ["Al", 0.8712, 0.1156, 0.2761], ["O", 0.3849, 0.4596, 0.4105], ["O", 0.8979, 0.4481, 0.4812], ["Al", 0.3683, 0.58, 0.8703], ["O", 0.9746, 0.8131, 0.7595], ["O", 0.114, 0.2179, 0.5648], ["O", 0.3987, 0.3621, 0.5919], ["O", 0.6217, 0.6035, 0.5675], ["Hf", 0.0972, 0.8326, 0.8255], ["O", 0.4281, 0.2944, 0.3766], ["Al", 0.8189, 0.5093, 0.5202], ["Al", 0.4138, 0.9024, 0.3096], ["O", 0.7572, 0.1669, 0.3973], ["Al", 0.8317, 0.547, 0.8355], ["O", 0.5145, 0.7013, 0.4664], ["O", 0.0644, 0.9938, 0.8199], ["O", 0.8301, 0.9823, 0.2383], ["O", 0.4194, 0.7783, 0.2782], ["O", 0.2462, 0.5023, 0.8159], ["O", 0.8898, 0.5122, 0.5844], ["Al", 0.0283, 0.1576, 0.7124], ["Al", 0.5259, 0.4457, 0.5464], ["Hf", 0.3314, 0.1265, 0.6861], ["Al", 0.5928, 0.3548, 0.3646], ["O", 0.7081, 0.2284, 0.495], ["O", 0.7147, 0.2388, 0.6107], ["O", 0.8189, 0.2205, 0.292], ["O", 0.4503, 0.1263, 0.4986], ["O", 0.7704, 0.8042, 0.8117], ["O", 0.132, 0.4462, 0.3465], ["O", 0.0881, 0.4022, 0.4607], ["O", 0.2075, 0.2292, 0.4613], ["O", 0.9711, 0.6747, 0.8573], ["O", 0.4119, 0.5591, 0.3122], ["Al", 0.7609, 0.7746, 0.5642], ["Al", 0.5838, 0.0942, 0.6323], ["Al", 0.6506, 0.2532, 0.8232], ["Al", 0.29, 0.5782, 0.6866], ["O", 0.3625, 0.7472, 0.693], ["O", 0.0721, 0.3097, 0.7387], ["Al", 0.6483, 0.6621, 0.8331], ["Al", 0.0183, 0.4397, 0.5175], ["O", 0.9938, 0.6727, 0.6769], ["Al", 0.9142, 0.908, 0.7847], ["O", 0.8182, 0.0759, 0.5622], ["O", 0.7755, 0.3871, 0.8566], ["Al", 0.5041, 0.8768, 0.72], ["Al", 0.0107, 0.4225, 0.7275], ["O", 0.2167, 0.5533, 0.2508], ["Al", 0.7266, 0.6549, 0.3359], ["O", 0.5259, 0.6574, 0.8668], ["O", 0.301, 0.9355, 0.2806], ["O", 0.9753, 0.4943, 0.2891], ["O", 0.8781, 0.8091, 0.3195], ["O", 0.9788, 0.454, 0.7907], ["O", 0.5962, 0.4943, 0.3344], ["Hf", 0.6049, 0.4335, 0.7304], ["O", 0.402, 0.729, 0.5639], ["O", 0.7539, 0.9378, 0.4377], ["Al", 0.8006, 0.3929, 0.6371], ["Al", 0.111, 0.2041, 0.3286], ["O", 0.31, 0.0754, 0.768], ["O", 0.0278, 0.247, 0.2816], ["Al", 0.2276, 0.3824, 0.7726], ["Al", 0.0279, 0.8639, 0.4969], ["Hf", 0.1883, 0.7524, 0.6982], ["Al", 0.8002, 0.8873, 0.2937], ["O", 0.9992, 0.3506, 0.887], ["O", 0.7643, 0.2005, 0.817], ["O", 0.5783, 0.0344, 0.566], ["O", 0.6197, 0.9993, 0.6742], ["Al", 0.4542, 0.9956, 0.5199], ["O", 0.6606, 0.3495, 0.4277], ["Hf", 0.769, 0.9683, 0.6736], ["O", 0.156, 0.1313, 0.7174], ["O", 0.6144, 0.818, 0.7222], ["Al", 0.5063, 0.7227, 0.309], ["Al", 0.3824, 0.0027, 0.8076], ["O", 0.4616, 0.9477, 0.7684], ["O", 0.5616, 0.0225, 0.3181], ["Al", 0.9409, 0.542, 0.3525], ["O", 0.6992, 0.4579, 0.6572], ["Al", 0.8243, 0.9798, 0.505], ["Al", 0.6916, 0.5971, 0.6335], ["O", 0.9829, 0.8525, 0.4242], ["O", 0.1541, 0.5869, 0.5408], ["Al", 0.7908, 0.3115, 0.4333], ["O", 0.8869, 0.3768, 0.6854], ["O", 0.1557, 0.0005, 0.5281], ["O", 0.6552, 0.4123, 0.5336], ["Al", 0.3602, 0.3136, 0.435], ["O", 0.7544, 0.8437, 0.627], ["Al", 0.1957, 0.121, 0.7867], ["O", 0.8431, 0.6047, 0.3671], ["O", 0.9404, 0.1372, 0.6532], ["O", 0.8959, 0.8832, 0.5223], ["O", 0.1537, 0.7978, 0.4684], ["Al", 0.4248, 0.4323, 0.343], ["Hf", 0.2551, 0.2009, 0.5444], ["O", 0.6503, 0.288, 0.3236], ["Al", 0.899, 0.3503, 0.8403], ["Al", 0.0225, 0.9073, 0.355], ["O", 0.2698, 0.1087, 0.6091], ["O", 0.5456, 0.5614, 0.6685], ["Al", 0.1326, 0.5167, 0.407], ["H", 0.2, 0.8943, 0.316], ["H", 0.2856, 0.6415, 0.2528], ["H", 0.0569, 0.542, 0.2708], ["H", 0.3308, 0.0209, 0.2696], ["H", 0.2708, 0.3494, 0.8762], ["H", 0.49, 0.1127, 0.8885], ["H", 0.6818, 0.5406, 0.9019], ["H", 0.7517, 0.1193, 0.8077]]}, "structure_after_r2scan": {"lattice_angstrom": [[12.271, 0.0, 0.0], [-6.135, 10.627, 0.0], [0.0, 0.0, 24.977]], "sites_fractional": [["Mo", 0.1244, 0.5948, 0.0709], ["Te", 0.7865, 0.255, 0.9968], ["Te", 0.7896, 0.2543, 0.1433], ["Mo", 0.2903, 0.9226, 0.0712], ["Te", 0.9561, 0.5886, 0.9982], ["Te", 0.9562, 0.5898, 0.1432], ["Mo", 0.1253, 0.092, 0.0694], ["Te", 0.7882, 0.7555, 0.9981], ["Te", 0.7905, 0.7585, 0.1439], ["Mo", 0.2923, 0.4201, 0.0719], ["Te", 0.9562, 0.0878, 0.9966], ["Te", 0.9594, 0.0914, 0.1402], ["Mo", 0.4512, 0.7549, 0.0713], ["Te", 0.1233, 0.4225, 0.0029], ["Te", 0.1175, 0.4182, 0.1402], ["Mo", 0.4542, 0.2547, 0.0715], ["Te", 0.1218, 0.9206, 0.9988], ["Te", 0.1212, 0.9227, 0.1416], ["Mo", 0.6243, 0.5935, 0.072], ["Te", 0.2919, 0.2564, 0.9982], ["Te", 0.2888, 0.2537, 0.1442], ["Mo", 0.7916, 0.9222, 0.0703], ["Te", 0.4555, 0.5897, 0.0009], ["Te", 0.4555, 0.5902, 0.1441], ["Mo", 0.623, 0.0919, 0.0706], ["Te", 0.2892, 0.7587, 0.9975], ["Te", 0.2882, 0.7578, 0.144], ["Mo", 0.7921, 0.4214, 0.0709], ["Te", 0.4553, 0.0895, 0.999], ["Te", 0.4564, 0.0894, 0.1433], ["Mo", 0.9521, 0.7532, 0.0706], ["Te", 0.6237, 0.4246, 0.0008], ["Te", 0.6242, 0.4235, 0.1425], ["Mo", 0.9493, 0.2505, 0.0687], ["Te", 0.6211, 0.9219, 0.9996], ["Te", 0.623, 0.9229, 0.1418], ["O", 0.2705, 0.9355, 0.856], ["Al", 0.299, 0.5825, 0.5652], ["Al", 0.1591, 0.4496, 0.8855], ["O", 0.7724, 0.6979, 0.6981], ["O", 0.0932, 0.0671, 0.3324], ["O", 0.8007, 0.5485, 0.7662], ["O", 0.1803, 0.7865, 0.7697], ["O", 0.2667, 0.3427, 0.3158], ["Al", 0.9615, 0.6797, 0.6086], ["Al", 0.4181, 0.8022, 0.4172], ["Al", 0.9711, 0.3574, 0.3184], ["Al", 0.9727, 0.2052, 0.5873], ["Al", 0.0776, 0.2592, 0.4514], ["O", 0.658, 0.7486, 0.3004], ["O", 0.5344, 0.7964, 0.3768], ["O", 0.7162, 0.7077, 0.4063], ["Al", 0.2507, 0.4779, 0.2976], ["Al", 0.5289, 0.8119, 0.5224], ["Al", 0.684, 0.1783, 0.3335], ["O", 0.3368, 0.8551, 0.3775], ["Al", 0.6444, 0.7954, 0.4226], ["O", 0.3096, 0.5249, 0.6277], ["O", 0.5144, 0.1323, 0.851], ["O", 0.1468, 0.5682, 0.6992], ["O", 0.1307, 0.863, 0.3471], ["O", 0.8398, 0.7066, 0.5991], ["Al", 0.85, 0.097, 0.4028], ["Al", 0.1943, 0.7621, 0.5292], ["O", 0.2436, 0.273, 0.8076], ["O", 0.9447, 0.3222, 0.5604], ["O", 0.328, 0.4771, 0.7198], ["Al", 0.6445, 0.6995, 0.7307], ["O", 0.288, 0.4109, 0.8991], ["O", 0.9324, 0.1371, 0.4723], ["O", 0.0841, 0.7893, 0.5684], ["Al", 0.374, 0.5673, 0.4578], ["O", 0.0237, 0.2226, 0.3847], ["O", 0.6843, 0.8555, 0.5321], ["Al", 0.1801, 0.8011, 0.399], ["O", 0.2923, 0.6397, 0.429], ["O", 0.8713, 0.6668, 0.4904], ["O", 0.8307, 0.0258, 0.3378], ["O", 0.3159, 0.9096, 0.5543], ["Al", 0.216, 0.9593, 0.5877], ["Al", 0.5881, 0.2831, 0.4905], ["O", 0.4759, 0.8954, 0.4768], ["O", 0.8972, 0.0163, 0.7384], ["O", 0.4273, 0.3277, 0.6966], ["O", 0.4796, 0.1276, 0.6648], ["Al", 0.8929, 0.6788, 0.7255], ["Al", 0.7535, 0.1867, 0.5523], ["O", 0.5823, 0.5656, 0.7751], ["O", 0.0855, 0.6373, 0.3888], ["Al", 0.3988, 0.4458, 0.659], ["O", 0.9122, 0.4066, 0.3795], ["O", 0.2263, 0.9191, 0.6582], ["O", 0.2645, 0.6025, 0.9087], ["O", 0.5971, 0.3012, 0.7704], ["O", 0.3205, 0.4933, 0.5176], ["O", 0.7198, 0.5756, 0.8663], ["O", 0.4449, 0.3434, 0.4964], ["Al", 0.8542, 0.707, 0.4264], ["Al", 0.8718, 0.1249, 0.2764], ["O", 0.3855, 0.4677, 0.4123], ["O", 0.9022, 0.4601, 0.4812], ["Al", 0.3723, 0.5783, 0.8724], ["O", 0.9811, 0.8177, 0.7595], ["O", 0.1183, 0.2304, 0.5677], ["O", 0.4047, 0.3754, 0.5943], ["O", 0.6253, 0.6134, 0.5694], ["Hf", 0.1016, 0.8387, 0.8262], ["O", 0.4313, 0.3042, 0.3787], ["Al", 0.8218, 0.5198, 0.5202], ["Al", 0.415, 0.9127, 0.3097], ["O", 0.7607, 0.178, 0.3985], ["Al", 0.8415, 0.548, 0.8342], ["O", 0.5176, 0.7072, 0.4682], ["O", 0.0609, 0.996, 0.8197], ["O", 0.8241, 0.9902, 0.2394], ["O", 0.4207, 0.7879, 0.2798], ["O", 0.249, 0.5041, 0.819], ["O", 0.8941, 0.523, 0.5839], ["Al", 0.0295, 0.1639, 0.7127], ["Al", 0.5317, 0.4554, 0.5488], ["Hf", 0.3344, 0.1349, 0.6867], ["Al", 0.5957, 0.3664, 0.3661], ["O", 0.7142, 0.2399, 0.4951], ["O", 0.7178, 0.2501, 0.6104], ["O", 0.821, 0.2304, 0.2934], ["O", 0.4559, 0.137, 0.4978], ["O", 0.7592, 0.7907, 0.7982], ["O", 0.1355, 0.4578, 0.3456], ["O", 0.0898, 0.4127, 0.4606], ["O", 0.2093, 0.2384, 0.4627], ["O", 0.9781, 0.6789, 0.8561], ["O", 0.4127, 0.5685, 0.3146], ["Al", 0.7663, 0.7843, 0.5642], ["Al", 0.5874, 0.105, 0.6319], ["Al", 0.6547, 0.257, 0.8233], ["Al", 0.2966, 0.5884, 0.6889], ["O", 0.3675, 0.757, 0.6939], ["O", 0.0739, 0.3164, 0.7391], ["Al", 0.6493, 0.6566, 0.8349], ["Al", 0.0217, 0.4514, 0.5178], ["O", 0.9997, 0.6798, 0.6762], ["Al", 0.9147, 0.9086, 0.7816], ["O", 0.8212, 0.0861, 0.5632], ["O", 0.781, 0.389, 0.8565], ["Al", 0.5102, 0.8868, 0.7197], ["Al", 0.0142, 0.431, 0.7276], ["O", 0.2193, 0.5516, 0.2459], ["Al", 0.7275, 0.6647, 0.3367], ["O", 0.5303, 0.6621, 0.8663], ["O", 0.2986, 0.9403, 0.2816], ["O", 0.9731, 0.5025, 0.2893], ["O", 0.8784, 0.8189, 0.3204], ["O", 0.9747, 0.4596, 0.7899], ["O", 0.5973, 0.5045, 0.3367], ["Hf", 0.6083, 0.4391, 0.7307], ["O", 0.4049, 0.74, 0.5644], ["O", 0.7553, 0.9486, 0.4388], ["Al", 0.8055, 0.4045, 0.6366], ["Al", 0.1129, 0.2137, 0.3288], ["O", 0.3103, 0.0794, 0.768], ["O", 0.0291, 0.2562, 0.2821], ["Al", 0.229, 0.3882, 0.7737], ["Al", 0.034, 0.8785, 0.4966], ["Hf", 0.1937, 0.7615, 0.6977], ["Al", 0.7994, 0.8962, 0.2943], ["O", 0.0037, 0.3392, 0.8815], ["O", 0.7664, 0.2023, 0.8137], ["O", 0.5826, 0.046, 0.5655], ["O", 0.6216, 0.0082, 0.673], ["Al", 0.4583, 0.0056, 0.5194], ["O", 0.6652, 0.362, 0.429], ["Hf", 0.7709, 0.9771, 0.6727], ["O", 0.1554, 0.1343, 0.7168], ["O", 0.6209, 0.8296, 0.7218], ["Al", 0.5069, 0.7318, 0.3101], ["Al", 0.3869, 0.0103, 0.8077], ["O", 0.4665, 0.9568, 0.768], ["O", 0.5615, 0.0336, 0.321], ["Al", 0.9421, 0.5523, 0.3526], ["O", 0.7058, 0.4695, 0.6577], ["Al", 0.8278, 0.9901, 0.5058], ["Al", 0.6965, 0.6119, 0.6363], ["O", 0.9851, 0.8644, 0.4247], ["O", 0.1565, 0.5991, 0.5418], ["Al", 0.7959, 0.3237, 0.4333], ["O", 0.895, 0.3868, 0.683], ["O", 0.161, 0.0145, 0.5283], ["O", 0.6585, 0.421, 0.5344], ["Al", 0.3626, 0.3224, 0.4368], ["O", 0.7614, 0.8546, 0.6268], ["Al", 0.1941, 0.1229, 0.7865], ["O", 0.8449, 0.6152, 0.3679], ["O", 0.9421, 0.1468, 0.654], ["O", 0.9015, 0.8951, 0.5226], ["O", 0.1545, 0.8094, 0.4684], ["Al", 0.4258, 0.4416, 0.3445], ["Hf", 0.2599, 0.216, 0.5461], ["O", 0.6566, 0.3014, 0.3262], ["Al", 0.9028, 0.3498, 0.8389], ["Al", 0.0234, 0.9172, 0.3548], ["O", 0.2742, 0.1205, 0.6096], ["O", 0.5551, 0.5743, 0.6736], ["Al", 0.134, 0.5266, 0.4063], ["H", 0.2011, 0.9037, 0.3155], ["H", 0.2841, 0.6407, 0.2465], ["H", 0.0453, 0.5516, 0.2662], ["H", 0.3184, 0.0108, 0.2588], ["H", 0.2824, 0.3468, 0.874], ["H", 0.4938, 0.1158, 0.8889], ["H", 0.6956, 0.5439, 0.9025], ["H", 0.7484, 0.1167, 0.814]]}, "definitions": "The barrier for holes is the channel's valence edge less the insulator's, and that for electrons is the insulator's conduction edge less the channel's. By our own rule, the glass's valence edge passes over one filled level for every 20 anions, which in oxides usually puts it 0.2 to 0.7 eV under the highest, and with nitrogen can put it further. Its conduction edge passes over up to as many empty levels that are spread over fewer than ten atoms.", "run_times": ["r²SCAN and HSE06 on the channel in our DFT code, 2 runs (3 to 12 atoms): 17 to 235 s each on 16 vCPUs (AMD EPYC, Intel Xeon).", "melt, quench and vibrations of the glass with PET-MAD, 6 runs (120 atoms): 1,011 to 3,952 s each on 4 vCPUs (AMD EPYC, Intel Xeon).", "r²SCAN relaxation of the glass in our DFT code, 6 runs (120 atoms): 106 to 282 s each on 16 vCPUs (AMD EPYC, Intel Xeon).", "levels of the glass in our DFT code, once with HSE06 and twice with dielectric-dependent PBE0, 6 runs (120 atoms): 231 to 403 s each on 16 vCPUs (AMD EPYC, Intel Xeon).", "melt and quench of the film with PET-MAD, 16 runs (175 atoms): 2,437 to 3,177 s each on 4 vCPUs (AMD EPYC).", "relaxation of the sheet on the film with PET-MAD and D3, 16 runs (211 atoms): 517 to 1,259 s each on 4 vCPUs (AMD EPYC).", "r²SCAN+rVV10 relaxation of the stack in our DFT code, 16 runs (211 atoms): 103 to 193 s each on 16 vCPUs (AMD EPYC, Intel Xeon)."]}